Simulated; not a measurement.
{"formula": "FrCoF6", "space_group": "P-1", "property": "band gap", "method": {"name": "HSE06, without phonons or spin–orbit coupling, but for the values that name the coupling", "program": "dft", "known_error": "In our tests on 44 magnetic insulators of 3d metals, HSE06 missed the measured gap, mostly an edge of absorption, by 0.7 eV on average, and was usually too wide."}, "notes": ["Whether the gap is direct is judged in the zone of the magnetic cell, which is twice as large as the crystal's primitive cell and folds its bands.", "Excitations within a partly filled d shell can absorb light far below this gap.", "That is with the moments along c, and is only an estimate, since a magnet's band edges may be other states in the two methods.", "The remaining notes are on the crystal's structure and ground state.", "Nearly all the compounds of Fr from which the hull is built are copies of like elements' compounds, so a missing competing phase is likelier than usual.", "r²SCAN+U can choose the wrong magnetic order, or give one to a crystal that really has none.", "With a U, an order of the d orbitals can distort a crystal far more than it really does."], "caution": "The crystal's structure or ground state is in some doubt; see the notes after the results.", "structure": {"cell": {"a": 5.024, "b": 5.115, "c": 5.428, "alpha": 92.53, "beta": 94.62, "gamma": 100.78}, "sites": [["Fr", "1a", 0, 0, 0], ["Co", "1h", 0.5, 0.5, 0.5], ["F", "2i", 0.1821, 0.305, 0.5356], ["F", "2i", 0.3667, 0.6085, 0.22], ["F", "2i", 0.41, 0.7654, 0.6652]], "relaxed_in": "r²SCAN+U (U = 2.3 eV on Co)", "starting_structure": "a guess, made by putting other elements into another crystal's structure, with its cell estimated from like compounds, by learned potentials and a fit to DFT's volumes"}, "values": {"band_gap_eV": 2.86, "gap_type": "indirect", "least_direct_gap_eV": 2.95, "band_gap_with_spin_orbit_eV": 2.77, "sizes_of_the_largest_moments_within_atomic_spheres_μB": {"Co": 1.68}}, "ground_state": {"method": "r²SCAN+U", "program": "dft", "energy_above_hull_meV_per_atom": 0, "band_gap_eV": 1.29, "band_gap_with_spin_orbit_eV": 1.2, "magnetic_order": "antiferromagnetic", "kind_of_order_is_decided_in_this_method": false}, "notes_on_the_results": {"notes": ["The gap with spin–orbit coupling is HSE06's, less the 0.09 eV that the coupling takes from the gap in r²SCAN+U on this structure.", "The remaining notes are on the crystal's structure and ground state.", "The crystal's relaxation began in space group R-3m with 8 atoms in the primitive cell, and didn't keep that symmetry.", "The magnetic order is undecided, since the lowest states are too close to rank with confidence."]}, "run_times": {"this_property": ["HSE06 single point with band energies (16 atoms, 24 k-points, bands at 4 k-points, spin-polarised): 32 s on 32 vCPUs (AMD EPYC)."]}}